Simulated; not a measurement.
{"material": "amorphous Hf₄₄Al₃₂Si₂₄ oxide", "family": "amorphous high-κ oxides", "design": {"base": "Hf", "second": "Si", "second_percent": 24, "third": "Al", "third_percent": 32, "fourth": null, "fourth_percent": 0, "nitrogen": 0}, "nominal_atomic_percent": {"Al": 11.27, "Hf": 15.49, "O": 64.79, "Si": 8.45}, "method": "The learned potential PET-MAD-S 1.6 cooled 6 melts of about 100 atoms (starting temperature 4000 to 4500 K) at 88 to 99 K/ps, with its pressure corrected to DFT's, to 45% of their starting temperature, and then to 300 K in a few ps. r²SCAN+rVV10 then relaxed each glass's atoms and volume at 0 K. Springs kept the hot anions from pairing. So fast a quench leaves more disorder than a real glass has, and the composition may really crystallise or unmix. VASP then calculated the cells in r²SCAN+rVV10 at one k-point, without spin. A cell counts as relaxed if no force is over 0.15 eV/Å. A learned potential proposes how the ions follow a strain or a field, and directions in which it slides are pinned. That can leave one cell's modulus a fifth too high. The moduli are Voigt's averages, an upper bound. Neighbours are counted within 1.32 times the cation's usual distance to its three nearest anions, and their means are over the cations. The mean bond length averages each kind of bond's median. The formation energy is from the elements' crystals and molecules, whose runs had their own cutoff and k-meshes, with no correction. The electrons' responses are plain r²SCAN's. The spectrum is of independent electrons on a finer mesh, with the empty bands raised by HSE06's shift. Tauc's line is fitted where α is 30,000 to 200,000 per cm, and no gap is given where it ends well below the cells' lowest transitions. The index is at 633 nm, from ε∞ in a finite field, with that spectrum's dispersion.", "check_against_measurements": {"summary": "Against measurements on dense films and bulk glasses of oxides and oxynitrides, this method's mean error, and its root-mean-square error in a change, were: density 1% low and 5% (45 cases); Young's modulus 18% low and 21% (29 cases); index 1% high and 3% (34 cases); dielectric constant κ 3% low and 37% (76 cases); Tauc gap 13% low and 23% (31 cases, and 1 with no value). Over amorphous materials of all sorts, they were 1% high and 2% for 50 bond lengths, and 1% high and 13% for 53 coordination numbers. No formation energy or thermal conductivity was compared.", "properties": {"density": {"bar": "met", "least_change_taken_as_resolved": "12%"}, "Young's modulus": {"bar": "missed, with an error in a change of 21% (23% among films), against a bar of 11% and 64% for predicting no change", "least_change_taken_as_resolved": "26%"}, "refractive index": {"bar": "missed, with an error in a change of 4.1% among films, against a bar of 3.5% and 19% for predicting no change", "least_change_taken_as_resolved": "7%"}, "dielectric constant κ": {"bar": "missed, with an error in a change of 37% (45% among films), against a bar of 15% and 90% for predicting no change", "least_change_taken_as_resolved": "57%"}, "Tauc gap": {"bar": "missed, with an error in a change of 23%, against a bar of 9% and 39% for predicting no change", "least_change_taken_as_resolved": "26%"}, "mean bond length": {"bar": "missed, with an error in a change of 2.7% among films, against a bar of 2% and 22% for predicting no change", "least_change_taken_as_resolved": "4%"}, "mean coordination number": {"bar": "missed, with an error in a change of 13% (15% among films), against a bar of 10% and 69% for predicting no change", "least_change_taken_as_resolved": "17%"}}}, "density_g_per_cm3": {"mean": 5.792, "standard_error": 0.077, "cells": 6}, "youngs_modulus_gpa": {"mean": 115.052, "standard_error": 6.369, "cells": 5}, "refractive_index": {"mean": 1.812, "standard_error": 0.015, "cells": 4}, "static_dielectric_constant": {"mean": 10.823, "standard_error": 0.582, "cells": 4}, "tauc_gap_ev": {"mean": 5.948, "standard_error": 0.108, "cells": 4}, "mean_coordination": {"mean": 5.118, "standard_error": 0.047, "cells": 6}, "mean_bond_length_angstrom": {"mean": 1.929, "standard_error": 0.003, "cells": 6}, "formation_energy_ev_per_atom": {"mean": -3.345, "standard_error": 0.004, "cells": 6}, "reuss_lower_bound_on_youngs_modulus_gpa": 102.471, "neighbours": {"Al": {"O": {"number": 4.529, "median_distance_angstrom": 1.804}}, "Hf": {"O": {"number": 6.14, "median_distance_angstrom": 2.102}}, "O": {"Al": {"number": 0.794, "median_distance_angstrom": 1.804}, "Hf": {"number": 1.472, "median_distance_angstrom": 2.102}, "Si": {"number": 0.518, "median_distance_angstrom": 1.627}}, "Si": {"O": {"number": 4.02, "median_distance_angstrom": 1.627}}}, "spectrum": {"note": "Near and below the gap it includes the defect states that so fast a quench leaves.", "photon_energy_ev": [4.9, 5.4, 5.9, 6.4, 6.9, 7.4, 7.9, 8.4, 8.9], "epsilon_2": [0.0, 0.0, 0.029, 0.22, 0.803, 1.659, 2.485, 3.082, 3.241]}, "notes_on_the_results": {"remarks": ["Cell 6 gave no elastic constants. They came out unstable, which this method's noise can cause.", "HSE06's highest filled and lowest empty levels at Γ, which may be a defect's, lie 5.58, 5.97, 5.67, 5.87 eV apart in the cells. It puts the six levels on each side of the gap 1.17 eV further apart, on average, than r²SCAN does.", "Tauc's line is fitted to the cells' mean r²SCAN spectrum of independent electrons, raised by that much, where α is 30,000 to 200,000 cm⁻¹. α first reaches 10,000 cm⁻¹ at 6.10 eV and 100,000 cm⁻¹ at 6.85 eV.", "The cells' own indices are 1.834, 1.768, 1.831, 1.816, and those cells' mean density is 5.822 g/cm³."]}, "run_times": ["melt and quench on the learned potential PET-MAD-S 1.6 (with VASP's single points, to correct its pressure), 6 runs (97 to 102 atoms): 5,458 to 6,808 s each on 4 vCPUs (AMD EPYC).", "r²SCAN+rVV10 relaxation in VASP, 6 runs (97 to 102 atoms): 235 to 675 s each on 16 vCPUs (AMD EPYC, Intel Xeon).", "r²SCAN response to a field in VASP, 4 runs (97 to 102 atoms): 790 to 2,011 s each on 16 vCPUs (AMD EPYC, Intel Xeon).", "r²SCAN+rVV10 force constants in VASP, 4 runs (97 to 102 atoms): 442 to 740 s each on 16 vCPUs (AMD EPYC, Intel Xeon).", "r²SCAN+rVV10 elastic constants in VASP, 5 runs (97 to 102 atoms): 672 to 1,268 s each on 16 vCPUs (AMD EPYC, Intel Xeon).", "HSE06 levels in VASP, 4 runs (97 to 102 atoms): 125 to 214 s each on 16 vCPUs (AMD EPYC).", "r²SCAN optical spectrum in VASP, 4 runs (97 to 102 atoms): 410 to 648 s each on 16 vCPUs (AMD EPYC).", "r²SCAN+rVV10 elastic constants in VASP, with no result: 618 s on 16 vCPUs (AMD EPYC)."]}